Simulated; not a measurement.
{"formula": "Hg4TeSeS2", "space_group": "I-42m", "property": "surface energy and work function", "of": {"face": "(1 0 1)", "terminations": ["half a plane of Hg, with Te at 0.68 Å beneath it as cut", "half a plane of Hg, with S at 0.69 Å beneath it as cut"]}, "method": {"name": "r²SCAN+rVV10 on a slab", "program": "dft"}, "notes": ["The cut leaves half of one plane on each side, and a face that ends in a whole plane can have very different values.", "The cut breaks 4.8 Hg–S (2.58 Å), 3.6 Hg–Te (2.79 Å) and 1.2 Hg–Se (2.66 Å) bonds per nm², for the two new faces together.", "The slab's two sides differ, so its energy and stress are their means, and any pair of numbers is in the order of the terminations.", "The slab is bare and stoichiometric. A learned potential (PET-OMat) chose its cut and starting positions, from which r²SCAN+rVV10 relaxed it, with its middle held.", "The values leave out spin–orbit coupling."], "caution": "Some of these results are doubtful; see the notes after them.", "structure": {"cell": {"a": 6.117, "c": 12.222}, "sites": [["Hg", "8i", 0.2406, 0.2406, 0.3649], ["Te", "2a", 0, 0, 0], ["Se", "2b", 0, 0, 0.5], ["S", "4d", 0, 0.5, 0.25]], "relaxed_in": "r²SCAN+rVV10", "starting_structure": "a calculated one from the Alexandria database", "slab": {"atoms": 48, "thickness_A": 16.4, "surface_cell": {"a": 6.12, "b": 13.67, "gamma": 90.0}}}, "values": {"mean_surface_energy_J_per_m2": null, "work_function_eV": null}, "ground_state": {"method": "r²SCAN+rVV10", "program": "dft", "energy_above_hull_meV_per_atom": 45, "magnetic_order": "none"}, "notes_on_the_results": {"notes": ["More than 3.5 Å below the face, neighbouring atoms move 0.6 Å against each other as the slab relaxes, so it may no longer be a piece of this crystal. So its figures are unreliable, and none is given as a value.", "The remaining notes are on the crystal's structure and ground state.", "The ground state's bands, in r²SCAN+rVV10, touch or overlap only slightly, and that functional can close a real gap."], "on_the_method": {"known_error": "None applies, since it gives no value."}}, "run_times": {"this_property": ["The learned potential PET-OMat, first guess at the structure, which DFT may not use (8 atoms): 10 s on 4 vCPUs (AMD EPYC).", "The learned potential PET-OMat, screening and relaxations of candidate slabs, 3 runs (at most 112 atoms): from 41 s (1 face) to 4.5 min (13 faces) on 16 vCPUs (Intel Xeon), summing to 6.8 min.", "r²SCAN+rVV10 relaxation in a fixed cell, 5 runs (cell with vacuum): from 60 s (24 atoms, 25 k-points, 6 steps) to 5.3 min (48 atoms, 20 k-points, 8 steps) on 16 vCPUs (AMD EPYC), summing to 15 min.", "r²SCAN+rVV10 single point, 9 runs: from 37 s (8 atoms, 960 k-points) to 3.1 min (48 atoms, 40 k-points, cell with vacuum) on 16 vCPUs (AMD EPYC), summing to 16 min.", "r²SCAN+rVV10 single point with band energies, 4 runs (cell with vacuum): from 84 s (24 atoms, 81 k-points, bands at 13 k-points) to 4.0 min (48 atoms, 36 k-points, bands at 14 k-points) on 16 vCPUs (AMD EPYC), summing to 11 min.", "Together these used 13 vCPU-hours.", "These runs were for 5 cuts of its faces together."]}}